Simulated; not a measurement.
{"formula": "Ru0.75Co0.25Si", "space_group": "P2_13", "property": "random alloy", "of": {"alloy": "Ru1-xCoxSi", "x": 0.25}, "method": {"name": "r²SCAN on a special quasirandom cell of 64 atoms, at 0 K and without the entropy of mixing", "program": "The DFT code (the second only in the runs whose times name it), and icet 4.0 for the arrangement", "known_error": "We have no test on such alloys, and in our tests on six alloys of two metals, the mixing energy missed the measured or fitted one by 17 meV per atom on average, and by 48 in Cu–Au."}, "notes": ["In our tests on metals, r²SCAN made strong magnets' moments 14% too large on average, and gave moments to many that have no magnetic order, which can also shift a mixing energy.", "The formation energy is relative to hcp Ru, ferromagnetic fcc Co (lower in r²SCAN than its usual form) and diamond Si.", "Our list of phases has no other structure of this formula, so none was compared.", "r²SCAN puts the magnetic metals Cr, Fe and Co too low in energy beside many of their compounds, so one that has been made can seem unstable, most of all where that element is among its competing phases. In our tests, the formation energies of CoSb, Co₂P, Zr₂Co, HfCo₂, FeGe, FeSi and Cr₃Si lay about 0.1 to 0.2 eV per atom above measured ones, but those of Pt's alloys with Cr or Fe (CrPt₃, FePt, FePt₃ and Fe₃Pt) lay about as far below."], "structure": {"cell": {"a": 4.646}, "sites": [[{"Ru": 0.75, "Co": 0.25}, "4a", 0.1167, 0.1167, 0.1167], ["Si", "4a", 0.4107, 0.4107, 0.4107]], "relaxed_in": "r²SCAN", "starting_structure": "one between the relaxed RuSi and CoSi, both begun in the structure of RuSi, which is a calculated one from the Materials Project"}, "values": {"mixing_energy_meV_per_atom": 19.8, "interaction_parameter_eV_per_shared_site": 0.211, "formation_energy_eV_per_atom": -0.595, "net_spin_moment_μB_per_atom": 0.13, "mean_sizes_of_spin_moments_in_atomic_spheres_μB": {"Ru": 0.06, "Co": 1.03}, "density_g_per_cm3": 7.86, "volume_Å3_per_atom": 12.53, "volume_above_vegards_law_percent": 1.4}, "ground_state": {"method": "r²SCAN", "program": "dft", "energy_above_hull_meV_per_atom": 20}, "notes_on_the_results": {"notes": ["The cell has no gap in r²SCAN, so HSE06 wasn't run.", "The mixing energy takes the end members on the cell's own k-points, and would be 19.8 meV per atom with them on their usual meshes. In our tests on small cells of metals, the k-points left errors of up to 4 meV per atom in the mixing energy.", "Neither end member was found to have moments. The cell was first relaxed without spin, and then again from 3 μB on each Co, all parallel. That ended 20.2 meV per atom lower, and gives the values. No other start was tried, so a lower state may exist. A run without spin in both builds of the DFT code puts its energy on the end members' scale, which shifts it by under 0.01 meV per atom.", "The structure is the supercell's average, in RuSi's symmetry, and the atoms lie up to 0.10 Å from its sites. A learned potential took the relaxation's first steps, and DFT finished it."]}, "run_times": {"this_property": ["r²SCAN single point, 10 runs (8 atoms): from 2 s (108 k-points, light settings) to 1.8 min (432 k-points, spin-polarised, light settings) on 4 vCPUs (AMD EPYC), summing to 3.9 min.", "r²SCAN single point, 7 runs: from 22 s (8 atoms, 1,200 k-points) to 12 min (64 atoms, 150 k-points) on 16 vCPUs (AMD EPYC), summing to 21 min.", "r²SCAN relaxation, 2 runs (8 atoms): 12 s (250 k-points, 4 steps) and 38 s (432 k-points, 5 steps) on 4 vCPUs.", "r²SCAN relaxation (64 atoms, 4×4×4 k-mesh, 7 steps): 31 min on 16 vCPUs (AMD EPYC).", "r²SCAN single point with band energies, 4 runs (8 atoms): from 7 s (250 k-points, bands at 42 k-points) to 20 s (9×9×9 k-mesh, bands at 162 k-points) on 4 vCPUs (AMD EPYC), summing to 44 s.", "r²SCAN single point with band energies (8 atoms, 9×9×9 k-mesh, bands at 508 k-points): 19 s on 16 vCPUs (AMD EPYC).", "The learned potential PET-OMat, first guess at the structure, which DFT may not use (8 atoms): 11 s on 4 vCPUs (AMD EPYC).", "The learned potential PET-MAD, relaxations of the shaken end members, with the choice of their supercell (64 atoms): 34 s on 4 vCPUs (AMD EPYC).", "icet and the learned potential PET-MAD, search for a special quasirandom structure, and its relaxation to start DFT from (64 atoms): 40 s on 4 vCPUs (AMD EPYC).", "r²SCAN single point, 3 runs (64 atoms): from 2.0 min (4×4×4 k-mesh) to 19 min (150 k-points, spin-polarised) on 16 vCPUs (Intel Xeon), summing to 24 min.", "r²SCAN relaxation (64 atoms, 4×4×4 k-mesh, spin-polarised, 5 steps): 11 min on 16 vCPUs (Intel Xeon).", "Together these used 24 vCPU-hours.", "Its runs, timed or not, include those on its pure end members."]}}